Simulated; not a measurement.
{"formula": "ScIn2F6", "space_group": "P-1", "property": "plasma frequency and Fermi velocity", "method": {"name": "r²SCAN", "program": "The DFT code and BoltzTraP2 26.3.1", "known_error": "In our tests on 28 metals, its plasma frequencies missed the measured ones by 13% in the median and were mostly too high, most of all in the magnets Fe and FeSn, at 1.7 and 2.6 times the measured."}, "notes": ["BoltzTraP2 interpolated the bands from 2206 irreducible k-points. The sums over the Fermi surface are at 300 K, without spin–orbit coupling. The plasma frequency is Drude's, unscreened. All electrons are taken to have one mean free path λ, which isn't calculated. Correlations that make electrons heavier are left out."], "caution": "Some of these results are doubtful; see the notes after them.", "values": {"plasma_frequency_eV": 2.93, "rms_fermi_velocity_1e5_m_per_s": 9.54, "resistivity_times_mean_free_path_1e-16_ohm_m2": 54.5, "lowest_plasma_frequency_eV": 0.26, "highest_plasma_frequency_eV": 5.03, "resistivity_times_mean_free_path_along_best_axis_1e-16_ohm_m2": 18.5, "resistivity_times_mean_free_path_along_worst_axis_1e-16_ohm_m2": null}, "structure": {"cell": {"a": 4.938, "b": 5.501, "c": 5.555, "alpha": 83.46, "beta": 77.93, "gamma": 71.95}, "sites": [["Sc", "1a", 0, 0, 0], ["In", "2i", 0.3278, 0.369, 0.3968], ["F", "2i", 0.2391, 0.1515, 0.1526], ["F", "2i", 0.2441, 0.6501, 0.0762], ["F", "2i", 0.271, 0.9822, 0.6639]], "relaxed_in": "r²SCAN", "starting_structure": "a calculated one from the Alexandria database"}, "ground_state": {"method": "r²SCAN", "program": "dft", "energy_above_hull_meV_per_atom": 57, "magnetic_order": "none"}, "notes_on_the_results": {"notes": ["The plasma frequency is 5.03 eV along a, 0.61 at 4° from the normal to the ac plane and 0.26 normal to the ab plane, with a root mean square of 2.93. On their own k-mesh, these sums have 0.056 states per eV and atom at the Fermi level.", "The resistivity times λ is 18.5 × 10⁻¹⁶ Ω m² along a, 1300 at 4° from the normal to the ac plane and 6900 normal to the ab plane, with a harmonic mean of 54.5. A product of over 999 isn't given as a value, since it is only rough, and the k-mesh's noise can make it far too low.", "Its free electrons move almost only along one direction. Such a metal often opens a gap by a Peierls distortion, which needs a larger cell or less symmetry than the relaxation allows.", "The remaining notes are on the crystal's structure and ground state.", "The crystal's relaxation moved far from the starting structure.", "In our runs, under 1% of the halogen-rich crystals that began from a measured structure were metals without moments. So the real crystal may distort, split its valences or take moments, and have a gap, though HSE06 seldom opened one in such a metal's own structure."]}, "run_times": {"this_property": ["r²SCAN single point with band energies, 5 runs (9 atoms, 336 k-points): from 11 s (bands at 309 k-points) to 26 s (bands at 2,206 k-points) on 16 vCPUs (AMD EPYC), summing to 82 s.", "BoltzTraP2, band interpolation and Boltzmann transport, 3 runs (9 atoms, 1 band): from 2 s (309 irreducible k-points) to 19 s (2,206 irreducible k-points) on 4 vCPUs (AMD EPYC), summing to 24 s.", "Together these used 23 vCPU-minutes."]}}